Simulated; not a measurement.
{"formula": "Na2RuO3", "space_group": "C2/c", "property": "magnetic ground state among collinear orders", "method": {"name": "r²SCAN", "program": "dft", "known_error": "On insulators without a U in our tests, it told rightly whether a magnet has a net moment or is an antiferromagnet in 124 of 135, missed measured ordered moments by 0.4 μB on average, and gave an order to 9 of 22 that really have none. Its competing phases and elements may have used one too. Put on one zero, their energies agreed within 0.13 meV per atom in nine of ten, but about one magnetic run in fifty ended in another state."}, "notes": ["The moments are spins alone, and a site's is that within a sphere whose radius is about 0.4 of its atom's shortest bond. That holds only a third to three quarters of a 4d or 5d ion's spin.", "A label such as Ru1 counts that element's sites, in the structure's order."], "caution": "Some of these results are doubtful; see the notes after them.", "values": {"magnetic_order": "antiferromagnetic", "kind_of_order_is_decided_in_this_method": true, "net_moment_μB_per_formula_unit": 0.0, "site_moments_μB": {"Ru1": [1.12, -1.12], "Ru2": [1.11, -1.11], "O1": [0.16, -0.16], "O2": [0.15, -0.15, 0.0], "O3": [0.16, -0.16, 0.0]}, "list_of_orders_from_another_structure_or_filling": [{"order": "spins opposed in 1/3 of the Ru1–Ru2 pairs at 3.12 Å, all of the Ru2–Ru2 pairs at 5.57 Å and half of the Ru1–Ru1 pairs at 5.57 Å", "energy_meV_per_magnetic_atom": -16.8}, {"order": "spins opposed in 1/3 of the Ru1–Ru2 pairs at 3.12 Å, half of the Ru2–Ru2 pairs at 5.57 Å and all of the Ru1–Ru1 pairs at 5.57 Å", "energy_meV_per_magnetic_atom": -16.7}, {"order": "spins opposed in 1/3 of the Ru1–Ru2 pairs at 3.12 Å, half of the Ru2–Ru2 pairs at 5.57 Å and none of the Ru1–Ru1 pairs at 5.57 Å", "energy_meV_per_magnetic_atom": -16.6}, {"order": "the ground state's order (spins opposed in 1/3 of the Ru1–Ru2 pairs at 3.12 Å, none of the Ru2–Ru2 pairs at 5.57 Å and half of the Ru1–Ru1 pairs at 5.57 Å)", "energy_meV_per_magnetic_atom": -16.5}, {"order": "parallel spins", "energy_meV_per_magnetic_atom": 0}, {"order": "spins opposed in all of the Ru1–Ru2 pairs at 3.12 Å, all of the Ru2–Ru2 pairs at 5.57 Å and all of the Ru1–Ru1 pairs at 5.57 Å", "energy_meV_per_magnetic_atom": 36}]}, "structure": {"cell": {"a": 5.424, "b": 9.311, "c": 10.711, "beta": 99.79}, "sites": [["Na", "4c", 0.25, 0.25, 0], ["Na", "4e", 0, 0.5854, 0.25], ["Na", "8f", 0.2386, 0.4201, 0.5012], ["Ru", "4e", 0, 0.2525, 0.25], ["Ru", "4e", 0, 0.9173, 0.25], ["O", "8f", 0.0979, 0.0852, 0.1473], ["O", "8f", 0.1438, 0.4004, 0.146], ["O", "8f", 0.1446, 0.2295, 0.6466]], "relaxed_in": "r²SCAN", "starting_structure": "a measured one from the Crystallography Open Database"}, "measured": ["Measurements find no magnetic order, down to 1.5 K, by neutron diffraction, on a powder (Veiga et al., arXiv:2009.07105, 2020)."], "ground_state": {"method": "r²SCAN", "program": "dft", "energy_above_hull_meV_per_atom": 0}, "notes_on_the_results": {"notes": ["By their coarse meshes of k-points, the list's energies can be several meV off.", "The runs in the list of orders had another structure, spin state or filling of the orbitals than the ground state, so their energies don't measure the coupling of its spins.", "Spins are opposed in 1/3 of the Ru1–Ru2 pairs at 3.12 Å.", "This is the lowest state found from 23 collinear starts. The list's distances and energies, per Ru, are from rougher runs with fewer k-points, on the structure to which parallel spins first relaxed. With the two compared states relaxed and with the full k-points, this state lies 23 meV per Ru below parallel spins. The order that is lowest in the list has no final run to set against this one, so the pattern of the opposed spins is in doubt. The list leaves out further states, from −0.4 up. In the list, the state at 0 is a metal.", "Parallel spins gain 35 meV per Ru by a distortion that changes the crystal's symmetry, to which an opposed order led, and the comparison allows for that.", "In its magnetic order, a distortion strains the crystal by up to 0.8% and shifts atoms by up to 0.05 Å, which is averaged out in the structure that is given. Before that averaging, Ru2 has 6 O at 1.98 to 2.10 Å; Ru1 has 6 O at 1.97 to 2.09 Å.", "Without a U, the gap in r²SCAN of a compound with moments on an open d shell can be several times too narrow.", "The ground state leaves out spin–orbit coupling, which is strong on Ru, and can change or remove the moments, and with them the order and any gap."]}}